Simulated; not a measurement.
{"formula": "NaI3O8", "space_group": "P-4", "property": "point defect", "of": {"defect": "Sr on Na's site", "site": ["Na", "1a", 0, 0, 0]}, "method": {"name": "r²SCAN supercell at one k-point, searched from several starting structures in PBEsol, corrected for its size, and set against HSE06's band edges", "program": "VASP 6.6.1, with our DFT code for the band edges and the permittivity, and pydefect 0.10.1 for the correction"}, "notes": ["Charges from +1 to −1 were calculated, in a supercell of 48 atoms whose images lie 10.0 Å apart. There, at one mean-value k-point, away from Γ, VASP relaxed eleven defect structures with PBEsol, and then, with r²SCAN, the best at each charge that the defect held. A relaxation stops, often at its first step in the second functional, once it is predicted to gain under 4 meV more in the first or 8 meV in the second, and that gain is counted. One that runs out of steps may have up to 50 meV left. The size correction (after Kumagai and Oba) uses a static permittivity of 7.1 to 17.6 by axis. Of two sites it is on the one that is lowest at a charge of +1, by 0.19 eV in PBEsol. Its other charges were started only there, and on another site its levels may differ.", "The band edges are HSE06's, by our DFT code, 4.6 eV apart. Aligned by the mean electrostatic potential, HSE06's valence-band top lies 0.65 eV below r²SCAN's, and its conduction-band bottom 0.29 eV above r²SCAN's, whose gap is 3.72 eV with the supercell's settings. These values leave out spin–orbit coupling, which narrows the ground state's gap by 0.09 eV. Unless it is said below, a deep level stays put while those edges move, so its depth changes by that edge's shift.", "Only the nearest neighbours are listed, so longer bonds may be left out.", "The remaining notes are on the crystal's structure and ground state.", "The gap in r²SCAN is typically 20 to 30% too narrow, by our tests."], "caution": "Some of these results are doubtful; see the notes after them.", "structure": {"cell": {"a": 8.15, "c": 5.766}, "sites": [["Na", "1a", 0, 0, 0], ["Na", "1c", 0.5, 0.5, 0], ["I", "2g", 0, 0.5, 0.1059], ["I", "4h", 0.23, 0.2482, 0.613], ["O", "4h", 0.0133, 0.2257, 0.6583], ["O", "4h", 0.0891, 0.7343, 0.1412], ["O", "4h", 0.1675, 0.4472, 0.3017], ["O", "4h", 0.2682, 0.4272, 0.7873]], "relaxed_in": "r²SCAN", "starting_structure": "a calculated one from the Materials Project"}, "values": {"stable_charges": null, "transition_levels": null, "formation_energy_with_fermi_level_at_valence_band_top_eV": null, "formation_energy_with_fermi_level_in_mid_gap_eV": null}, "ground_state": {"method": "r²SCAN", "program": "our DFT code", "energy_above_hull_meV_per_atom": 0, "magnetic_order": "none"}, "notes_on_the_results": {"notes": ["The defect's levels aren't settled, since at a charge of −1 the whole cell rearranged. Started from the same rearrangement, the perfect supercell gains nothing that matters in PBEsol, so the rearrangement is the defect's own, and reaches too far for this cell.", "The study goes on without counting those runs of the defect, so none of the numbers below is settled. That leaves no calculated state at a charge of −1, though one there may be stable. It may lie far lower, so any formation energy below may be far too high, and any charge beyond those that were calculated is a guess. As the Fermi level rises through the gap, the defect's charge goes from +1 to 0. (+1/0) lies 3.34 eV above the valence-band top and 1.31 eV below the conduction-band bottom. A missing state could only deepen the donor level.", "At a charge of +1, it has 8 O at 2.55 to 2.66 Å, where Na had 8 O at 2.43 to 2.70 Å. At a charge of 0, with one unpaired electron and 48% of the atoms' spin on one I, it has 8 O at 2.47 to 2.71 Å, where Na had 8 O at 2.43 to 2.70 Å.", "Formation energy, not settled: 0.85 eV with the Fermi level in mid-gap (−1.48 eV at the valence-band top and 1.86 eV at the conduction-band bottom), with chemical potentials, counted from the elements at 0 K, of −8.47 eV for Sr and −3.91 eV for Na, in equilibrium with solid NaIO₃ from the Materials Project and solid Sr(IO₃)₂. By these energies the crystal can't form from I₂ and O₂ at 1000 K and 1 bar (−1.06 eV for I and −1.10 eV for O), so the growth that needs the least of those gases is taken, whether or not it is the best. Where the energy is below zero, the defect would form until it had moved the Fermi level.", "At a charge of 0 the defect can capture a hole from the valence-band top, which frees 3.34 eV. Its luminescence isn't settled, since its levels aren't, so these numbers are only for information. The atoms then move, by 5.2 amu^½ Å in mass-weighted distance, and give 1.96 eV to phonons, so the emission peaks at 1.38 eV. Of that relaxation, 0.32 eV is the correction for the cell's size, mostly for the ions' polarisation beyond it. The motion and its forces are only those within the cell. By the forces that set off that motion, the phonons' mean energy is 34 meV, and so the Huang–Rhys factor is 57. That makes the band 0.61 eV wide at half its height in the cold, and 0.80 eV at 300 K. The two states' parabolas cross 0.24 eV up, which is the classical barrier to capture without light. Any error in HSE06's gap passes into these energies.", "At a charge of −1 at least one starting structure didn't settle, or rearranged the whole cell, and is left out.", "These further numbers aren't settled. A state at a charge of −1 isn't counted, since the whole cell rearranged. If it is counted, then by r²SCAN's own states, at +1, 0 and −1, (+1/−1) lies 1.84 eV below the conduction-band bottom."], "on_the_method": {"known_error": "Twenty donors' levels were 0.15 eV from measured ones on average, but the seven deeper than 0.1 eV were 0.4 off and the worst 1.4; formation energies were 0.5 eV off for Schottky and Frenkel pairs, nearly all in halides, and a like calculation of neutral oxygen vacancies was 0.8 eV off."}}, "run_times": {"this_property": ["Our DFT code, r²SCAN single point (24 atoms, 24 k-points): 20 s on 4 vCPUs (Intel Xeon).", "Our DFT code, HSE06 single point with band energies (24 atoms, 16 k-points, bands at 2 k-points): 1.9 min on 16 vCPUs (AMD EPYC).", "Our DFT code, r²SCAN single point with band energies (24 atoms, 54 k-points, bands at 4 k-points): 25 s on 4 vCPUs (AMD EPYC).", "Our DFT code, r²SCAN DFPT Γ-point phonons, permittivity and Born charges with their ground state (24 atoms, 24 k-points, 96-point k-mesh for the field's response in a reduced basis): 22 min on 16 vCPUs (Intel Xeon).", "pydefect, finite-size charge corrections, 13 runs: 1 to 3 s each on 4 vCPUs, summing to 25 s.", "Its runs, timed or not, include those on the perfect crystal, and any on an element, but not those behind its hull of competing phases."]}}